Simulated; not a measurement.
{"film": "amorphous In–Zn oxide (In:Zn = 1:1)", "defect": "one added H", "method": "Plane-wave PAW DFT in VASP 6.6.1, with the potentials In_d, Ga_d_GW, Zn, O and H, at 450 eV, in a periodic amorphous cell of about 72 metal atoms, made self-consistent at the one k-point (¼, ¼, ¼). Each run begins with a rough one in PBEsol, which in a charged cell gives a BRMIX warning, as it starts from neutral atoms. Every run is a single point at a structure that r²SCAN relaxed in our DFT code, in a cell that a learned potential had quenched. A defect's structure is a minimum from a search about one site. It needn't be the lowest there, nor its charge the stable one. The cell has one defect for about 100 O, and a uniform background cancels any charge. Its O are matched to the perfect film's by the least movement, which also names any vacant site, and a distance from the defect is from the nearest of that site and its H. r²SCAN and LAK are meta-GGAs, and HSE06 is a screened hybrid. A quadrupole coupling, as NMR sees it, is C_Q = eQV_zz/h, where V_zz is the largest principal value in size of the electric field gradient at the nucleus, with the atoms at rest and no spin. η is that tensor's asymmetry, from 0 to 1, and near 1 the sign of C_Q means little. Q is 2.85783 for ²H, −25.58 for ¹⁷O, 772 for ¹¹⁵In, 107 for ⁷¹Ga and 122 for ⁶⁷Zn, in mb (Pyykkö, Mol. Phys. 116, 1328, 2018), the last good to 8%. The cores are frozen, so their polarisation is left out. The atoms described are any H, any hydroxyl's O, the nearest metal to any H on metal and, where electrons are trapped, the nearby metal or pair of metals whose spheres gain most s electrons in r²SCAN. Beside an H, those must also match the metals that hold the electrons in our DFT code. If that leaves no O or no metal, the most changed one is added, which is that within 4 Å whose 1s level the defect moves most, up or down. In, Ga and Zn count as bonded to O within 2.65, 2.35 and 2.5 Å, and to H within 2.45, 2.2 and 2.25, and H to O within 1.3.", "film's_making": "The film is modelled by 7 cubic, periodic and stoichiometric cells of 162 atoms, with no surface and no hydrogen of their own. A learned potential cooled each from a melt, at 10 K/ps from 1,900 to 700 K, at no pressure. 5 more of this film's cells were dropped for beginning to crystallise. r²SCAN relaxed the cells to zero pressure, though a cube keeps a shear stress of about 1 GPa, and aged them: it put a vacancy (neutral, and +2) or a proton at each O, or a hydride beside each metal atom, relaxed, undid that and relaxed again, and kept any form that was over 0.04 eV lower with no O–O or metal–metal bond. A wider search can still find lower ones. A sputtered or ALD film isn't made so, and its structure may differ.", "known_errors": "Against PySCF's r²SCAN with all electrons in 11 small molecules, the gradients at In, Ga and Zn were on average 10 to 12% too small with the usual potentials, and 2 to 4% with semicore ones, which free the next s and p shells. With either they were about 4% too small at O, and 3% too large at H. In four cells of amorphous InGaZnO₄, semicore potentials raised In's by 10%, Ga's by 9% and Zn's by 4%. No value here is corrected for that. In five defects' cells with the usual potentials, a cutoff of 600 eV or four k-points moved an element's in r²SCAN by under 1% on average. No larger cell was tried, and no second code has repeated a film.", "lab_check": "Against seven measured couplings of Zn, Ga and O in crystalline oxides and hydroxides, r²SCAN's median miss was 20%, which misses our bar of 15%, LAK's 20% and HSE06's 18%. r²SCAN's were 20 to 26% too small at three Ga, 43% at the one Zn, and up to 17% too large at three O. With semicore potentials, which we tried afterwards, its median miss was 18%. We found none at In or H, or in a film.", "series": "Quadrupole couplings: added H atoms in amorphous In–Zn oxide (In:Zn = 1:1)", "cell": {"name": "cell 7, site 108", "atoms_with_no_defect": "In36 Zn36 O90", "side_Å": 12.81, "film's_density_g/cm³": 6.32}, "charge": "+1", "hydrogen_is": "a hydroxyl", "atoms_within_4_Å_of_the_defect_or_described_below,_by_their_numbers_in_this_cell,_xyz_in_Å": "H 162: 0.00 0.00 0.00; O 142: -0.92 0.26 -0.23; O 148: 1.80 -0.24 -0.21; Zn 59: 1.21 -1.81 -1.28; O 77: 0.72 1.79 1.75; Zn 67: -2.38 -1.07 0.25; Zn 54: 1.69 1.18 -1.62; In 17: -0.89 2.48 0.26; In 26: -1.17 0.08 -2.57; O 104: 0.91 -0.47 -2.73; O 132: 0.43 2.61 -1.34; In 35: 2.51 0.62 1.65; O 160: -1.71 -1.35 2.31; In 8: -0.69 0.48 3.07; O 84: -1.92 -1.76 -1.84; O 108: -1.94 1.98 2.07; O 140: 1.41 -0.41 3.28; O 130: -2.51 1.56 -2.14; O 143: 1.75 -2.82 1.58; O 151: 0.26 -3.51 -1.29; Zn 61: 3.72 -0.94 -0.93", "nuclei": [{"nucleus": "²H of atom 162", "is": "a hydroxyl's H", "neighbours_(and_how_many_O_each_metal_has)": "nearest O at 0.984 and 1.83 Å; its O has Zn at 2.03 Å (5 O), In at 2.27 Å (6 O), In at 2.36 Å (5 O)", "C_Q_MHz": {"r²SCAN": 0.235, "LAK": 0.233, "HSE06": 0.236}, "η": {"r²SCAN": 0.03, "LAK": 0.03, "HSE06": 0.03}}, {"nucleus": "¹⁷O of atom 142", "is": "a hydroxyl's O", "neighbours_(and_how_many_O_each_metal_has)": "Zn at 2.03 Å (5 O), In at 2.27 Å (6 O), In at 2.36 Å (5 O); H at 0.984 Å", "from_the_defect_Å": 0.98, "in_the_perfect_film": "Zn at 1.92 Å (4 O), Zn at 2.01 Å (4 O), In at 2.22 Å (5 O), In at 2.27 Å (6 O)", "moved_from_there_Å": 0.56, "in_the_perfect_film_in_r²SCAN": {"C_Q_MHz": 2.05, "η": 0.1}, "C_Q_MHz": {"r²SCAN": -5.04, "LAK": -5.35, "HSE06": -5.05}, "η": {"r²SCAN": 0.38, "LAK": 0.34, "HSE06": 0.38}}, {"nucleus": "⁶⁷Zn of atom 59", "is": "the most changed metal within 4 Å", "neighbours": "O at 1.95, 1.98, 2.00 and 2.07 Å; nearest metal Zn at 2.68 Å", "from_the_defect_Å": 2.52, "in_the_perfect_film": "O at 1.95, 1.99, 2.01 and 2.10 Å; nearest metal In at 2.92 Å", "moved_from_there_Å": 0.75, "in_the_perfect_film_in_r²SCAN": {"C_Q_MHz": -18.1, "η": 0.85}, "C_Q_MHz": {"r²SCAN": 25.3, "LAK": 25.8, "HSE06": 25.7}, "η": {"r²SCAN": 0.8, "LAK": 0.79, "HSE06": 0.84}}], "other_atoms_within_4_Å": {"columns": "the atom (and its neighbours), its distance from the defect in Å, C_Q in MHz in the perfect film in r²SCAN, the same here in r²SCAN, LAK and HSE06, and η here in r²SCAN", "rows": ["O 148 (InZn3) 1.83 -2.99 -3.10 -2.95 -3.26 0.33", "O 77 (In4) 2.61 2.26 2.44 2.28 2.60 0.08", "Zn 67 (5 O, was 4 O) 2.62 21.2 13.1 13.4 13.5 0.19", "Zn 54 (4 O) 2.62 20.4 24.9 25.5 25.5 0.41", "In 17 (6 O) 2.64 -397 -267 -266 -285 0.83", "In 26 (5 O) 2.83 228 -252 -250 -268 0.98", "O 104 (In2Zn2) 2.92 -2.71 -2.02 -1.91 -2.14 0.18", "O 132 (InZn2) 2.96 4.82 4.25 3.94 4.49 0.49", "In 35 (5 O) 3.07 229 215 214 230 0.35", "O 160 (In3Zn) 3.18 2.55 -2.96 -2.72 -3.22 0.81", "In 8 (5 O) 3.18 177 -142 -139 -152 0.85", "O 84 (InZn3, was InZn2) 3.19 -4.43 -3.66 -3.45 -3.90 1.00", "O 108 (In4, was In3) 3.46 4.26 -2.43 -2.37 -2.52 0.39", "O 140 (In3Zn) 3.59 2.71 2.34 -2.22 2.57 0.97", "O 130 (In2Zn, was In3Zn) 3.65 2.94 5.29 4.85 5.57 0.39", "O 143 (InZn2) 3.68 3.49 4.14 3.75 4.38 0.92", "O 151 (InZn3) 3.75 2.79 -1.74 -1.66 1.85 0.99", "Zn 61 (4 O) 3.95 -15.5 23.1 23.7 -23.7 0.99"]}, "run_times": ["r²SCAN ground state, with core levels and field gradients, in VASP, 2 runs (162 to 163 atoms): 643 to 746 s each on 16 vCPUs (AMD EPYC).", "LAK ground state, with core levels and field gradients, in VASP (163 atoms): 922 s on 16 vCPUs (AMD EPYC).", "HSE06 ground state, with core levels and field gradients, in VASP (163 atoms): 2,472 s on 16 vCPUs (Intel Xeon)."]}